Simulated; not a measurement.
{"formula": "Bi2ZnO5", "space_group": "Pbca", "property": "Bader charges", "method": {"name": "r²SCAN, with Bader's analysis of the density", "program": "our DFT code", "known_error": "In our tests on over 100 crystals, our DFT code's and VASP's mean charges of an element differed by 0.01 e in the median, and by about 0.3 e at most, in perchlorates, where our DFT code's match a calculation with all the electrons."}, "notes": ["Sites are numbered by element in the order of the structure's list, and are given only where an element's atoms differ by 0.05 e or more.", "A Bader charge is not an oxidation state: in a salt it's usually smaller, and in an alloy it also counts how the atoms share the space.", "Our own script averages the atoms' charges, and gives any maximum of the density on a bond between two like atoms of a non-metal or metalloid to those atoms.", "The values leave out spin–orbit coupling.", "The remaining notes are on the crystal's structure and ground state.", "The gap of an oxide of Zn, Cd, In or tetravalent Sn in r²SCAN is often half the real one."], "caution": "The crystal's structure or ground state is in some doubt; see the notes after the results.", "structure": {"cell": {"a": 5.524, "b": 16.029, "c": 10.074}, "sites": [["Bi", "8c", 0.1137, 0.2497, 0.1361], ["Bi", "8c", 0.1118, 0.0631, 0.3828], ["Zn", "8c", 0.0533, 0.1007, 0.8588], ["O", "8c", 0.09, 0.5098, 0.2751], ["O", "8c", 0.0267, 0.6767, 0.1909], ["O", "8c", 0.184, 0.5524, 0.9837], ["O", "8c", 0.1771, 0.6367, 0.5061], ["O", "8c", 0.3142, 0.1733, 0.7749]], "relaxed_in": "r²SCAN", "starting_structure": "a calculated one from the Materials Project"}, "values": {"mean_charges_e": {"Bi": 2.27, "Zn": 1.37, "O": -1.18}, "charges_of_unlike_sites_e": {"Bi1": 1.94, "Bi2": 2.59, "O1": -1.13, "O2": -1.2, "O3": -1.15, "O4": -1.19, "O5": -1.23}, "mean_basin_volumes_Å3": {"Bi": 16.3, "Zn": 10.1, "O": 13.8}}, "ground_state": {"method": "r²SCAN", "program": "our DFT code", "energy_above_hull_meV_per_atom": 33, "magnetic_order": "none"}, "notes_on_the_results": {"notes": ["The remaining notes are on the crystal's structure and ground state.", "The crystal's relaxation moved far from the starting structure.", "The ground state's band edges weren't searched for again with spin–orbit coupling, so its gap with that may be too wide."]}, "run_times": {"this_property": ["Our DFT code, r²SCAN single point with Bader charges (64 atoms, 48 k-points): 35 s on 16 vCPUs (AMD EPYC)."]}}